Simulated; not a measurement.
{"formula": "Mg5AgAu4", "space_group": "P4/mmm", "property": "relaxed structure and formation energy", "method": {"name": "r²SCAN", "program": "dft", "known_error": "On alloys and other crystals with few anions or none in our tests, it missed measured formation enthalpies by 0.05 eV per atom and volumes by 1.5% on average. Its competing phases and elements may have used any of our builds. Put on one zero, their energies agreed within 0.13 meV per atom in nine of ten, but about one magnetic run in fifty ended in another state."}, "notes": ["A learned potential took the relaxation's first steps, and DFT finished it. No distortion of lower symmetry was looked for, except any that an order of spins or orbitals brings, so the crystal may be unstable against one.", "The values with spin–orbit coupling rest on a further run, with no atom moved. All the others leave it out.", "The hull is built from a list of measured and predicted phases of these elements, in the same method. Most of those were relaxed by a learned potential and then loosely by DFT, which in a few left the potential's cell as it was.", "In our tests the cohesive energies of 22 transition metals missed by 0.4 eV per atom on average, and a compound carries its elements' errors in proportion.", "The states at the Fermi level are averaged over about 0.1 eV.", "A label such as Mg1 counts that element's sites, in the structure's order.", "The formation energy is relative to hcp Mg, fcc Ag and fcc Au.", "Our list of phases has no other structure of this formula, so none was compared."], "structure": {"cell": {"a": 3.283, "c": 16.317}, "sites": [["Mg", "1a", 0, 0, 0], ["Mg", "2g", 0, 0, 0.1989], ["Mg", "2g", 0, 0, 0.3963], ["Ag", "1d", 0.5, 0.5, 0.5], ["Au", "2h", 0.5, 0.5, 0.0996], ["Au", "2h", 0.5, 0.5, 0.2993]], "relaxed_in": "r²SCAN", "before_relaxation": {"source": "a calculated one from the Alexandria database", "space_group": "P4/mmm", "cell": {"a": 3.342, "c": 16.245}, "sites": [["Mg", "1a", 0, 0, 0], ["Mg", "2g", 0, 0, 0.1993], ["Mg", "2g", 0, 0, 0.3963], ["Ag", "1d", 0.5, 0.5, 0.5], ["Au", "2h", 0.5, 0.5, 0.0997], ["Au", "2h", 0.5, 0.5, 0.2997]]}}, "values": {"formation_energy_eV_per_atom": -0.533, "energy_above_hull_meV_per_atom": 7, "cohesive_energy_eV_per_atom": 3.04, "band_gap_eV": 0.0, "states_at_fermi_level_per_eV_per_atom": 0.27, "unenhanced_sommerfeld_coefficient_mJ_per_K2_per_mol_of_atoms": 0.65, "density_g_per_cm3": 9.6, "volume_Å3_per_atom": 17.59, "magnetic_order": "none", "formation_energy_with_spin_orbit_eV_per_atom": -0.54, "band_gap_with_spin_orbit_eV": 0.0, "states_at_fermi_level_with_spin_orbit_per_eV_per_atom": 0.28, "dimensions_of_bonding": 3, "is_polar": false, "nearest_neighbours_Å": {"Mg–Au": 2.81, "Mg–Ag": 2.87}, "neighbours": {"Mg1": "8 Au at 2.83 Å and 6 Mg (2 at 3.24 and 4 at 3.28 Å)", "Mg2": "8 Au (4 at 2.83 and 4 at 2.84 Å) and 6 Mg (1 at 3.22, 1 at 3.24 and 4 at 3.28 Å)", "Mg3": "4 Au at 2.81 Å, 4 Ag at 2.87 Å and 5 Mg (1 at 3.22 and 4 at 3.28 Å)", "Ag": "8 Mg at 2.87 Å, 2 Au at 3.28 Å and 4 Ag at 3.28 Å", "Au1": "8 Mg at 2.83 Å and 6 Au (1 at 3.25, 1 at 3.26 and 4 at 3.28 Å)", "Au2": "8 Mg (4 at 2.81 and 4 at 2.84 Å), 5 Au (1 at 3.26 and 4 at 3.28 Å) and 1 Ag at 3.28 Å"}, "lowest_mixture_of_other_formulas": [{"formula": "Mg3AgAu2", "space_group": "P-3m1", "share_of_atoms": 0.6, "formation_energy_eV_per_atom": -0.493, "structure_is_from": "Alexandria"}, {"formula": "MgAu", "space_group": "Pm-3m", "share_of_atoms": 0.4, "formation_energy_eV_per_atom": -0.61, "structure_is_from": "the Materials Project"}], "energy_above_that_mixture_meV_per_atom": 7}, "notes_on_the_results": {"notes": ["The relaxed crystal is itself among the listed phases, one from Alexandria.", "No lower state came from starting with parallel spins."]}, "run_times": {"relaxation_and_ground_state": ["The learned potential PET-MAD, first guess at the structure, which DFT may not use (10 atoms): 13 s on 4 vCPUs (AMD EPYC).", "r²SCAN single point, 5 runs (10 atoms): from 11 s (50 k-points, spin-polarised) to 21 s (484 k-points) on 4 vCPUs (AMD EPYC), summing to 79 s.", "r²SCAN relaxation (10 atoms, 256 k-points, 5 steps): 8 s on 16 vCPUs (AMD EPYC).", "r²SCAN single point with band energies (10 atoms, 288 k-points, bands at 141 k-points): 9 s on 16 vCPUs (AMD EPYC).", "r²SCAN single point with density of states (10 atoms, 98 k-points, 784-point k-mesh for the density of states): 24 s on 4 vCPUs (AMD EPYC).", "r²SCAN+SOC single point with density of states (10 atoms, 98 k-points, 784-point k-mesh for the density of states): 17 s on 16 vCPUs (AMD EPYC).", "Together these used 17 vCPU-minutes."]}}